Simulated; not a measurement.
{"formula": "Pd8ZnSb2", "space_group": "Immm", "property": "Bader charges", "method": {"name": "r²SCAN, with Bader's analysis of the density", "program": "our DFT code", "known_error": "In our tests on over 100 crystals, our DFT code's and VASP's mean charges of an element differed by 0.01 e in the median, and by about 0.3 e at most, in perchlorates, where our DFT code's match a calculation with all the electrons."}, "notes": ["A Bader charge is not an oxidation state: in a salt it's usually smaller, and in an alloy it also counts how the atoms share the space.", "Our own script averages the atoms' charges, and gives any maximum of the density on a bond between two like atoms of a non-metal or metalloid to those atoms.", "Electrons between the atoms, as in an electride, count as an atom's unless the density has a maximum there.", "The values leave out spin–orbit coupling."], "structure": {"cell": {"a": 4.136, "b": 7.382, "c": 11.726}, "sites": [["Pd", "4g", 0, 0.2982, 0], ["Pd", "4i", 0, 0, 0.1398], ["Pd", "8l", 0, 0.232, 0.3403], ["Zn", "2b", 0, 0.5, 0.5], ["Sb", "4j", 0.5, 0, 0.3136]], "relaxed_in": "r²SCAN", "starting_structure": "a calculated one from the Alexandria database"}, "values": {"mean_charges_e": {"Pd": -0.23, "Zn": 0.53, "Sb": 0.66}, "mean_basin_volumes_Å3": {"Pd": 16.7, "Zn": 11.6, "Sb": 16.8}}, "ground_state": {"method": "r²SCAN", "program": "our DFT code", "energy_above_hull_meV_per_atom": 18, "magnetic_order": "none"}, "run_times": {"this_property": ["Our DFT code, r²SCAN single point with Bader charges (11 atoms, 540 k-points): 55 s on 4 vCPUs (AMD EPYC)."]}}